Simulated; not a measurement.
{"property": "adsorption energy", "adsorbate": "Hthd", "adsorbate_name": "2,2,6,6-tetramethyl-3,5-heptanedione (enol)", "adsorbate_formula": "C11H20O2", "surface": "bare Mo(110)", "series": ["Adsorption of the β-diketones on bare Mo(110), changing the end groups", "Adsorption of Hthd on the close-packed faces of bare metals, changing the metal", "Adsorption of Hthd on the metals, nitrides and oxides that meet in selective deposition, changing the surface"], "definition": "The energy of the slab with one adsorbate, less those of the relaxed clean slab and the free adsorbate, so that a negative one means binding. It has no zero-point, thermal or spin–orbit term.", "method": "Plane-wave PAW DFT, with a dipole correction and Gaussian smearing of 0.2 eV, extrapolated to none. r²SCAN+rVV10 relaxed the slabs at a cutoff of 570 eV with a shifted 2×2 mesh, and their energies are single points with a shifted 3×3 mesh. rev-vdW-DF2 and vdW-DF2 each relaxed the lowest structure and its references again, with no search of its own (so a looser form may be lower in it) and with the slab scaled to its own lattice, at 510 eV (570 for vdW-DF2). The free adsorbate is in a box, at Γ with 0.01 eV of smearing, relaxed from a conformer that the learned potential OrbMol chose. The DFT code's cutoffs are the middle of a smooth edge, and its single points have its search for lower electronic states. The slab's runs have no spin.", "slab": "The slab was cut from the bulk crystal, with 4 atomic layers. The lowest 2 are held at the bulk's places. Its pattern was then repeated in a wider cell. Its cell has 88 Mo, and one adsorbate on one side, which is 0.65 per nm².", "search": "The learned potential PET-MAD with D3 and another learned potential proposed poses from 240 starts and 48 further moves. DFT took a few steps in 10 trials, and went on to relax 4. The search was for the whole molecule, and didn't look for its reactions, whose products may lie much lower. Starts were put in contact, so a barrier may lie between the gas and a structure here.", "known_errors": "Against 16 measured energies of NH₃ and small organic molecules on Cu, Ag, Au and Pt, r²SCAN+rVV10 failed our check. It missed them by 0.22 eV on average (31% of their mean), always binding too strongly, and changes between like cases by 0.22 eV (42%). The other methods' errors in the energies were 11% in rev-vdW-DF2, 34% in vdW-DF2 and 55% in RPBE (4 cases). Against the RPA on its own structures, on Cu, Ru, Mo and TiN, r²SCAN+rVV10 bound molecules more strongly by 0.42 eV on average (44%, in 38 cases), and atoms and radicals by 0.45 eV (12%, in 17). rev-vdW-DF2 did so by 21% and 13%. In 70 random cases, two searches that were at least as thorough as this one differed by over 0.05 eV in five (by up to 1.2 eV, or about 50%), and in a sixth only one of them found a minimum with the molecule whole. So a lower structure is missed in a few per cent or more. In 25 cases, 1.3 to 2 times the area moved the energy by 0.02 eV on average (1%), and 0.19 at most. On ten metallic faces two more held layers moved CO's and O's energies by 0.06 eV on average (2%), and by 0.13 at most.", "adsorption_energy_eV": {"r²SCAN+rVV10": -3.16, "rev-vdW-DF2": -2.72, "vdW-DF2": -1.38}, "agreement": "The 3 functionals agree on the sign. They span 1.78 eV, or 56% of r²SCAN+rVV10's value.", "log10_of_the_desorption_rate_per_s": {"about": "Only an estimate, which takes the binding energy for the barrier. Its prefactor of 1e16 per second is assumed, and could be off by two or three powers of ten. Each 0.1 eV of error in the energy is about another, and r²SCAN+rVV10 mostly binds too strongly, so the true rate is probably higher, and may lie outside the range. A reaction may come first.", "150 °C": {"r²SCAN+rVV10": -22, "range_over_the_functionals": [-22, 0]}, "300 °C": {"r²SCAN+rVV10": -12, "range_over_the_functionals": [-12, 4]}}, "in_r²SCAN+rVV10": {"geometry": {"about": "A bond here is a distance within 0.4 Å of the sum of two covalent radii, or 0.3 Å with H.", "binding": "2 of its C are each bonded to 1 Mo of the surface; 1 of its O is bonded to 3 Mo of the surface; 1 of its O is bonded to 1 Mo of the surface; 1 of its C is bonded to 2 Mo of the surface.", "bonds_to_the_surface": {"adsorbate C (which had bonds to 2 C and 1 O) to surface Mo": {"ang": [2.18, 2.19], "bond_index_ICOBI": [0.51, 0.55]}, "adsorbate O (which had bonds to 1 C) to surface Mo": {"ang": [2.1, 2.16, 2.56], "bond_index_ICOBI": [0.38, 0.35, 0.09]}, "adsorbate O (which had bonds to 1 C and 1 H) to surface Mo": {"ang": [2.29], "bond_index_ICOBI": [0.23]}, "adsorbate C (which had bonds to 2 C and 1 H) to surface Mo": {"ang": [2.44, 2.48], "bond_index_ICOBI": [0.26, 0.22]}}, "height_of_its_lowest_O_over_the_outermost_Mo_ang": 1.56, "its_most_changed_bonds_free_and_adsorbed_ang": {"C–O": [[1.316, 1.484], [1.252, 1.418]], "C–C": [[1.374, 1.472], [1.511, 1.542], [1.431, 1.461], [1.537, 1.526]], "O–H": [[1.03, 0.974]]}, "largest_move_in_the_slab_but_for_H_ang": {"Mo": 0.16}, "shortest_distance_to_its_periodic_images_ang": 4.89}, "parts_of_the_energy_eV": {"straining_the_slab": 0.39, "straining_the_adsorbate": 4.15, "between_its_periodic_images_without_the_slab": 0.01, "joining_the_two_in_those_shapes": -7.71}, "rVV10's_term_within_the_whole_eV": -1.16, "bader_charges_e": {"net_on_the_adsorbate's_atoms": -1.48, "at_its_closest_bonds_before_and_after": {"adsorbate C (which had bonds to 2 C and 1 O)": [0.89, 0.27], "adsorbate O (which had bonds to 1 C and 1 H)": [-1.2, -1.15], "adsorbate C (which had bonds to 2 C and 1 H)": [-0.06, -0.27], "adsorbate O (which had bonds to 1 C)": [-1.19, -1.16]}}, "dipole_of_the_free_adsorbate_debye": 2.77, "work_function_clean_and_covered_eV": [4.75, 3.59], "d_band_centre_of_the_clean_site_from_the_fermi_level_eV": {"Mo": -0.2}, "other_relaxed_structures": [{"binding": "1 of its O is bonded to 2 Mo of the surface; 2 of its C are each bonded to 1 Mo of the surface; 1 of its O is bonded to 1 Mo of the surface; 1 of its C is bonded to 2 Mo of the surface. Within the adsorbate 1 O–H bond opened and 1 O–H bond formed.", "closest_bonds": ["adsorbate O (which had bonds to 1 C and 1 H) to surface Mo, 2.09 Å", "adsorbate C (which had bonds to 2 C and 1 O) to surface Mo, 2.20 Å"], "energy_from_the_same_zero_eV": -3.13}, {"binding": "2 of its O are each bonded to 1 Mo of the surface; 2 of its C are each bonded to 1 Mo of the surface; 1 of its C is bonded to 2 Mo of the surface.", "closest_bonds": ["adsorbate O (which had bonds to 1 C) to surface Mo, 2.03 Å", "adsorbate C (which had bonds to 2 C and 1 O) to surface Mo, 2.20 Å"], "energy_from_the_same_zero_eV": -3.12}], "structure": {"about": "In Å, from the slab's nearest atom, with z along the outward normal.", "cell_ang": [[12.963, 0.0, 0.0], [-6.1, 11.862, 0.0], [0.0, 0.0, 31.0]], "adsorbate": ["C -0.31 3.31 4.07", "C -0.17 1.96 3.36", "C -1.58 1.50 2.97", "C 0.42 0.92 4.33", "C 0.76 2.08 2.15", "O 1.12 0.83 1.58", "C 1.87 3.03 2.16", "C 3.33 2.82 2.18", "O 3.73 1.40 2.03", "C 4.14 3.48 3.31", "C 4.02 2.66 4.60", "C 3.66 4.90 3.59", "C 5.62 3.55 2.92", "H 0.63 3.62 4.54", "H -1.07 3.24 4.85", "H -0.61 4.09 3.36", "H -1.55 0.55 2.43", "H -2.08 2.28 2.37", "H -2.20 1.36 3.86", "H 1.44 1.19 4.62", "H 0.44 -0.07 3.87", "H -0.18 0.87 5.24", "H 1.61 3.96 2.63", "H 3.48 0.86 2.80", "H 4.44 1.66 4.51", "H 4.56 3.16 5.41", "H 2.97 2.58 4.91", "H 4.37 5.40 4.26", "H 3.60 5.50 2.67", "H 2.68 4.93 4.08", "H 6.25 3.84 3.76", "H 5.78 4.37 2.18", "H 6.00 2.59 2.54"], "nearest_atoms_of_the_slab": ["Mo 0.00 0.00 0.00", "Mo 2.72 0.56 0.15", "Mo 5.82 3.90 0.05", "Mo 0.46 2.84 0.12", "Mo 3.10 3.44 0.09", "Mo -2.26 2.24 0.02", "Mo 5.36 1.17 0.00", "Mo 3.48 6.04 0.00", "Mo -2.64 -0.48 -0.01", "Mo 6.15 6.57 -0.01", "Mo 0.79 5.50 -0.04", "Mo 8.05 1.69 -0.01", "Mo 8.45 4.41 -0.01", "Mo 2.35 -2.09 -0.01", "Mo -1.87 4.94 -0.01", "Mo 5.00 -1.54 -0.01", "Mo 1.59 1.72 -2.09"]}}, "as_the_other_functionals_relaxed_it": {"rev-vdW-DF2": {"lattice_longer_by_percent": 0.1, "binding": "2 of its C are each bonded to 1 Mo of the surface; 2 of its O are each bonded to 2 Mo of the surface; 1 of its C is bonded to 2 Mo of the surface.", "bond_from_its_C_to_Mo_ang": 2.19}, "vdW-DF2": {"lattice_longer_by_percent": 2.7, "binding": "1 of its O is bonded to 2 Mo of the surface; 2 of its C are each bonded to 1 Mo of the surface; 1 of its O is bonded to 1 Mo of the surface; 1 of its C is bonded to 2 Mo of the surface.", "bond_from_its_O_to_Mo_ang": 2.16}}, "orbital_levels_from_the_vacuum_eV": {"about": "An empty level within 1.2 eV of the vacuum is left out.", "r²SCAN+rVV10": {"free_adsorbate": {"highest_filled": -6.02, "lowest_empty": -1.98}}}, "runs_below": "They are those on the slab with its adsorbate, and any that ran out of memory. The references' had like inputs, and are left out with their warnings. The first steps were stopped after six on purpose, which the DFT code can call a failure.", "run_times": ["relaxations with a learned potential, and not DFT (121 atoms): 52 s on one shared H100.", "search for poses with the learned potential PET-MAD-S 1.6.0 and D3 (121 atoms): 1,979 s on 16 vCPUs (AMD EPYC).", "r²SCAN+rVV10 first steps from several poses in the DFT code, 3 runs (121 atoms): 1,532 to 2,836 s each on 8 vCPUs (AMD EPYC).", "r²SCAN+rVV10 relaxation, 4 runs (121 atoms): 978 to 3,233 s each on 8 vCPUs (AMD EPYC).", "r²SCAN+rVV10 single point, 3 runs (121 atoms): 508 to 672 s each on 16 vCPUs (AMD EPYC).", "rev-vdW-DF2 relaxation (121 atoms): 765 s on 8 vCPUs (AMD EPYC).", "rev-vdW-DF2 single point (121 atoms): 86 s on 16 vCPUs (AMD EPYC).", "run in the DFT code that needed more memory: 128 s on 8 vCPUs (AMD EPYC).", "vdW-DF2 relaxation (121 atoms): 564 s on 16 vCPUs (AMD EPYC).", "vdW-DF2 single point (121 atoms): 169 s on 16 vCPUs (AMD EPYC)."]}